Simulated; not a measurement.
{"formula": "Cu3TaNbO8", "space_group": "P1", "property": "altermagnetism and spin splitting", "method": {"name": "r²SCAN+U (U = 3 eV on Cu)", "program": "dft", "known_error": "Its classing of a given order agreed with a second analysis for all 137 antiferromagnets in our tests, so it is as sure as the calculated order and structure."}, "notes": ["These values belong to the calculated collinear order, which may well not be the real one, and another order would have others.", "In the calculated order, spins are parallel out to 2.92 Å, and opposed in all of the Cu1–Cu2 pairs at 3.08 Å and in all at 3.11 Å. An element's sites are numbered as they come in the structure. The real crystal's pattern can be another.", "The values leave out spin–orbit coupling.", "The remaining notes are on the crystal's structure and ground state.", "In our tests on ten oxides and oxychlorides of divalent Cu, the gap in r²SCAN with a U missed measured ones by 0.4 eV on average, and was from 1.0 too narrow to 0.4 too wide.", "r²SCAN+U can choose the wrong magnetic order, or give one to a crystal that really has none."], "values": {"is_altermagnet": false, "largest_spin_moment_within_a_sphere_μB": 0.71}, "structure": {"cell": {"a": 5.195, "b": 5.472, "c": 6.019, "alpha": 73.27, "beta": 83.02, "gamma": 66.13}, "sites": [["Cu", "1a", 0, 0, 0], ["Cu", "1a", 0.0803, 0.8533, 0.5279], ["Cu", "1a", 0.5393, 0.9269, 0.7649], ["Ta", "1a", 0.317, 0.3888, 0.1139], ["Nb", "1a", 0.7619, 0.4645, 0.4178], ["O", "1a", 0.1785, 0.1872, 0.3966], ["O", "1a", 0.2762, 0.1834, 0.9326], ["O", "1a", 0.301, 0.7233, 0.8651], ["O", "1a", 0.3687, 0.6122, 0.3603], ["O", "1a", 0.7111, 0.2358, 0.1673], ["O", "1a", 0.7798, 0.1282, 0.664], ["O", "1a", 0.8039, 0.6698, 0.5963], ["O", "1a", 0.9029, 0.6618, 0.1338]], "relaxed_in": "r²SCAN+U (U = 3 eV on Cu)", "starting_structure": "a calculated one from the Materials Project"}, "ground_state": {"method": "r²SCAN+U", "program": "dft", "energy_above_hull_meV_per_atom": 20, "magnetic_order": "antiferromagnetic"}, "notes_on_the_results": {"notes": ["It isn't an altermagnet, since a translation takes one spin's atoms to the other's, which makes the two spins' bands the same at every k-point. None of the orders that were searched is one."]}}